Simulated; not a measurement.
{"formula": "Co2RhSe4", "space_group": "P-1", "property": "magnetic ground state among collinear orders", "method": {"name": "r²SCAN", "program": "dft", "known_error": "On metals of V to Ni other than oxides and halides in our tests, it told rightly whether a magnet has a net moment or is an antiferromagnet in 82 of 96, made strong magnets' net moments 14% too large on average, and gave moments to 13 of 22 that have no magnetic order. Its competing phases and elements may have used any of our builds. Put on one zero, their energies agreed within 0.13 meV per atom in nine of ten, but about one magnetic run in fifty ended in another state."}, "notes": ["The moments are spins alone, and a site's is that within a sphere whose radius is about 0.4 of its atom's shortest bond.", "Plain r²SCAN's moments in the antiferromagnetic metals that we tested were about right where the measured ones are large, but 1 to 2 μB too high where those are about 2 μB or less. Plain r²SCAN also gives moments, small or large, to many metals that have no magnetic order.", "Without a U, r²SCAN can turn an insulating sulfide or selenide with moments into a metal, as r²SCAN did GaV₄S₈ in our tests, though most such metals had no gap in HSE06 either."], "caution": "Some of these results are doubtful; see the notes after them.", "structure": {"cell": {"a": 3.82, "b": 5.992, "c": 6.03, "alpha": 66.06, "beta": 76.98, "gamma": 86.21}, "sites": [["Co", "2i", 0.3768, 0.3242, 0.4401], ["Rh", "1a", 0, 0, 0], ["Se", "2i", 0.0754, 0.4503, 0.7645], ["Se", "2i", 0.4044, 0.0279, 0.2637]], "relaxed_in": "r²SCAN", "starting_structure": "a calculated one from the Alexandria database"}, "values": {"magnetic_order": "antiferromagnetic", "kind_of_order_is_decided_in_this_method": true, "net_moment_μB_per_formula_unit": 0.0, "site_moments_μB": {"Co": [1.27, -1.27], "Rh": [0.03, -0.03]}, "list_of_orders": [{"order": "the ground state's order (spins opposed in all of the Co–Co pairs at 2.79 Å, all at 3.57 Å, none at 3.74 Å and all at 4.83 Å)", "energy_meV_per_magnetic_atom": -22}, {"order": "spins opposed in all of the Co–Co pairs at 2.79 Å, all at 3.57 Å, none at 3.74 Å and none at 4.83 Å", "energy_meV_per_magnetic_atom": -9.1}, {"order": "spins opposed in none of the Co–Co pairs at 2.79 Å, none at 3.57 Å, none at 3.74 Å and all at 4.83 Å", "energy_meV_per_magnetic_atom": -2.6}, {"order": "spins opposed in all of the Co–Co pairs at 2.79 Å, all at 3.57 Å, all at 3.74 Å and all at 4.83 Å", "energy_meV_per_magnetic_atom": -0.6}, {"order": "parallel spins", "energy_meV_per_magnetic_atom": 0}]}, "ground_state": {"method": "r²SCAN", "program": "dft", "energy_above_hull_meV_per_atom": 42}, "notes_on_the_results": {"notes": ["By their coarse meshes of k-points, the list's energies can be several meV off.", "Spins are opposed in all of the Co–Co pairs at 2.77 Å and in all at 3.57 Å. The spins form (010) layers 1.9 to 3.5 Å apart, two up and two down.", "This is the lowest state found from 22 collinear starts. The list's distances and energies, per Co, are from rougher runs with fewer k-points, on the structure relaxed from parallel spins. With the two compared states relaxed and with the full k-points, this state lies 30 meV per Co below parallel spins. The list leaves out further states, from +0.4 up."]}}